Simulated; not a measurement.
{"formula": "SrHfSiO5", "space_group": "C2/c", "property": "spin–orbit splittings at the band edges", "method": {"name": "r²SCAN with spin–orbit coupling", "program": "dft", "known_error": "In our tests on 11 semiconductors with no atom heavier than tellurium, r²SCAN's split-off energies were typically 5% under the measured ones (in Carrier and Wei, arXiv:cond-mat/0403409), while its gaps are usually too narrow, and its spin splittings have had only one test against measurement (Sakano et al., arXiv:1205.3005)."}, "notes": ["The bands, and so the gap, were made self-consistent with spin–orbit coupling, with no atom moved.", "The crystal has an inversion, which with time reversal keeps every level twofold, so no band's spins are split.", "Coordinates of k are in the reciprocal axes of the conventional cell.", "The remaining notes are on the crystal's structure and ground state.", "The gap in r²SCAN is typically 20 to 30% too narrow, by our tests."], "structure": {"cell": {"a": 6.871, "b": 9.138, "c": 7.437, "beta": 113.7}, "sites": [["Sr", "4e", 0, 0.334, 0.25], ["Hf", "4a", 0, 0, 0], ["Si", "4e", 0, 0.6833, 0.25], ["O", "4e", 0, 0.0766, 0.25], ["O", "8f", 0.0956, 0.2129, 0.6234], ["O", "8f", 0.1809, 0.4265, 0.9016]], "relaxed_in": "r²SCAN", "starting_structure": "a calculated one from the Alexandria database"}, "values": {"r²SCAN_gap_without_the_coupling_eV": 5.34, "r²SCAN_gap_with_the_coupling_eV": 5.31, "valence_top_at": "near k = (0.47, 0.03, −0.03)", "conduction_bottom_at": "Γ", "valence_spin_splitting_meV": 0, "valence_spin_splitting_coefficient_α_eV_Å": 0, "conduction_spin_splitting_meV": 0, "conduction_spin_splitting_coefficient_α_eV_Å": 0}, "ground_state": {"method": "r²SCAN", "program": "dft", "energy_above_hull_meV_per_atom": 8, "magnetic_order": "none"}, "notes_on_the_results": {"notes": ["Without the coupling, neither edge is a threefold level that lies clear of the other bands, so no split-off energy is given."]}, "run_times": {"this_property": ["r²SCAN+SOC single point with band energies (16 atoms, 45 k-points, with a search for the band edges over many further k-points): 19 s on 16 vCPUs (AMD EPYC)."]}}